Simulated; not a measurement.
{"formula": "Y2C2Te", "space_group": "C2/c", "property": "relaxed structure and formation energy", "method": {"name": "r²SCAN", "program": "dft", "known_error": "On compounds other than oxides and halides in our tests, it missed measured formation enthalpies by 0.06 eV per atom and volumes by 1.6% on average. Its competing phases and elements may have used one too. Put on one zero, their energies agreed within 0.13 meV per atom in nine of ten, but about one magnetic run in fifty ended in another state."}, "notes": ["A learned potential took the relaxation's first steps, and DFT finished it. No distortion of lower symmetry was looked for, except any that an order of spins or orbitals brings, so the crystal may be unstable against one.", "The values with spin–orbit coupling rest on a further run, with no atom moved. All the others leave it out.", "The hull is built from a list of measured and predicted phases of these elements, in the same method. Most of those were relaxed by a learned potential and then loosely by DFT, which in a few left the potential's cell as it was.", "In our tests the cohesive energies of 22 transition metals missed by 0.4 eV per atom on average, and a compound carries its elements' errors in proportion.", "The states at the Fermi level are averaged over about 0.1 eV.", "The formation energy is relative to hcp Y (ferromagnetic in r²SCAN, unlike the real metal; the moments lower that metal by about 40 meV per Y atom), graphite and trigonal Te."], "structure": {"cell": {"a": 14.152, "b": 4.143, "c": 7.04, "beta": 101.73}, "sites": [["Y", "8f", 0.1528, 0.1825, 0.1396], ["C", "8f", 0.2302, 0.3732, 0.5363], ["Te", "4e", 0, 0.7086, 0.25]], "relaxed_in": "r²SCAN", "before_relaxation": {"source": "a calculated one from the Alexandria database", "space_group": "C2/c", "cell": {"a": 14.175, "b": 4.156, "c": 7.056, "beta": 101.72}, "sites": [["Y", "8f", 0.1529, 0.1795, 0.1391], ["C", "8f", 0.23, 0.3732, 0.5367], ["Te", "4e", 0, 0.7038, 0.25]]}}, "values": {"formation_energy_eV_per_atom": -0.923, "energy_above_hull_meV_per_atom": 29, "cohesive_energy_eV_per_atom": 6.07, "band_gap_eV": 0.0, "states_at_fermi_level_per_eV_per_atom": 0.2, "unenhanced_sommerfeld_coefficient_mJ_per_K2_per_mol_of_atoms": 0.48, "density_g_per_cm3": 5.41, "volume_Å3_per_atom": 20.21, "magnetic_order": "none", "formation_energy_with_spin_orbit_eV_per_atom": -0.92, "band_gap_with_spin_orbit_eV": 0.0, "states_at_fermi_level_with_spin_orbit_per_eV_per_atom": 0.2, "dimensions_of_bonding": 3, "is_polar": false, "nearest_neighbours_Å": {"C–C": 1.32, "Y–C": 2.33, "Y–Te": 3.13}, "neighbours": {"Y": "5 C at 2.33 to 2.89 Å and 3 Te (1 at 3.13, 1 at 3.16 and 1 at 3.27 Å)", "C": "1 C at 1.32 Å and 5 Y at 2.33 to 2.89 Å", "Te": "6 Y (2 at 3.13, 2 at 3.16 and 2 at 3.27 Å)"}, "shortest_distances_of_other_pairs_Å": {"Y–Y": 3.54}, "lowest_mixture_of_other_formulas": [{"formula": "Y4C7", "space_group": "P2_1/c", "share_of_atoms": 0.579, "formation_energy_eV_per_atom": -0.451, "structure_is_from": "the Materials Project"}, {"formula": "Y3Te4", "space_group": "C2/m", "share_of_atoms": 0.295, "formation_energy_eV_per_atom": -1.682, "structure_is_by_analogy": true}, {"formula": "Y2CTe", "space_group": "P6_3/mmc", "share_of_atoms": 0.126, "formation_energy_eV_per_atom": -1.092, "structure_is_from": "OQMD"}], "energy_above_that_mixture_meV_per_atom": -29}, "notes_on_the_results": {"notes": ["Through its 5 C and 3 Te, Y shares faces with 4 Y, edges with 10 Y, and corners with 3 Y.", "The crystal lies 29 meV per atom above another structure of this formula, one from our own calculations in space group Cmcm. That structure has a formation energy of −0.952 eV per atom and 19.9 Å³ per atom, and is listed with 10 atoms in its primitive cell. On its own mesh of k-points, that structure's gap is zero in r²SCAN.", "The relaxed crystal is itself among the listed phases, one from Alexandria.", "No lower state came from starting with parallel spins.", "It has no gap, as the valence and conduction bands overlap, by at least 0.45 eV.", "With spin–orbit coupling it has no gap, as the valence and conduction bands overlap by at least 0.44 eV. Without it there is none, as they overlap by at least 0.45 eV. The two overlaps come from different k-points, so a change in them needn't all be the coupling's."]}, "run_times": {"relaxation_and_ground_state": ["The learned potential PET-MAD, first guess at the structure, which DFT may not use (10 atoms): 12 s on 4 vCPUs (Intel Xeon).", "r²SCAN single point, 5 runs (10 atoms): from 14 s (160 k-points, light settings) to 55 s (432 k-points) on 4 vCPUs, summing to 2.4 min.", "r²SCAN relaxation (10 atoms, 225 k-points, 6 steps): 28 s on 4 vCPUs (Intel Xeon 6975P-C).", "r²SCAN single point with band energies, 2 runs (10 atoms, 240 k-points): 17 s (bands at 45 k-points) and 30 s (bands at 282 k-points) on 4 vCPUs (Intel Xeon 6975P-C).", "r²SCAN single point with band energies (10 atoms, 240 k-points, bands at 46 k-points): 6 s on 16 vCPUs (Intel Xeon Platinum 8488C).", "r²SCAN single point with density of states (10 atoms, 96 k-points, 768-point k-mesh for the density of states): 7 s on 16 vCPUs (AMD EPYC).", "r²SCAN+SOC single point with density of states (10 atoms, 96 k-points, 768-point k-mesh for the density of states): 3 s on one H100 GPU.", "r²SCAN+SOC single point with band energies (10 atoms, 96 k-points, bands at 13 k-points): 31 s on 4 vCPUs (Intel Xeon 6975P-C).", "Together these used 21 vCPU-minutes and 3 s of an H100."]}}